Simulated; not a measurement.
{"formula": "KH3F4", "space_group": "R-3c", "property": "spin–orbit splittings at the band edges", "method": {"name": "r²SCAN with spin–orbit coupling", "program": "dft", "known_error": "In our tests on 11 semiconductors with no atom heavier than tellurium, r²SCAN's split-off energies were typically 5% under the measured ones (in Carrier and Wei, arXiv:cond-mat/0403409), while its gaps are usually too narrow, and its spin splittings have had only one test against measurement (Sakano et al., arXiv:1205.3005)."}, "notes": ["The bands, and so the gap, were made self-consistent with spin–orbit coupling, with no atom moved.", "The crystal has an inversion, which with time reversal keeps every level twofold, so no band's spins are split.", "The remaining notes are on the crystal's structure and ground state.", "The gap of a halide in r²SCAN is typically 25 to 35% too narrow, by our tests."], "structure": {"cell": {"a": 7.437, "c": 11.509}, "sites": [["K", "6b", 0, 0, 0], ["H", "18e", 0.1909, 0, 0.25], ["F", "6a", 0, 0, 0.25], ["F", "18e", 0.3226, 0, 0.25]], "relaxed_in": "r²SCAN", "starting_structure": "a measured one from the Crystallography Open Database"}, "values": {"r²SCAN_gap_without_the_coupling_eV": 8.53, "r²SCAN_gap_with_the_coupling_eV": 8.52, "valence_top_at": "Γ", "conduction_bottom_at": "Γ", "valence_spin_splitting_meV": 0, "valence_spin_splitting_coefficient_α_eV_Å": 0, "conduction_spin_splitting_meV": 0, "conduction_spin_splitting_coefficient_α_eV_Å": 0}, "ground_state": {"method": "r²SCAN", "program": "dft", "energy_above_hull_meV_per_atom": 0, "magnetic_order": "none"}, "notes_on_the_results": {"notes": ["Without the coupling, neither edge is a threefold level that lies clear of the other bands, so no split-off energy is given."]}, "run_times": {"this_property": ["r²SCAN+SOC single point with band energies (16 atoms, 50 k-points, with a search for the band edges over many further k-points): 6 s on 16 vCPUs (AMD EPYC)."]}}